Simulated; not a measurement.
{"formula": "Ca4RuIn", "space_group": "C2/c", "property": "Bader charges", "method": {"name": "r²SCAN, with Bader's analysis of the density", "program": "our DFT code", "known_error": "In our tests on over 100 crystals, our DFT code's and VASP's mean charges of an element differed by 0.01 e in the median, and by about 0.3 e at most, in perchlorates, where our DFT code's match a calculation with all the electrons."}, "notes": ["Sites are numbered by element in the order of the structure's list, and are given only where an element's atoms differ by 0.05 e or more.", "A Bader charge is not an oxidation state: in a salt it's usually smaller, and in an alloy it also counts how the atoms share the space.", "Our own script averages the atoms' charges, and gives any maximum of the density on a bond between two like atoms of a non-metal or metalloid to those atoms.", "Electrons between the atoms, as in an electride, count as an atom's unless the density has a maximum there."], "values": {"mean_charges_e": {"Ca": 1.21, "Ru": -2.06, "In": -2.77}, "charges_of_unlike_sites_e": {"Ca1": 1.18, "Ca2": 1.24}, "mean_basin_volumes_Å3": {"Ca": 17.6, "Ru": 37.9, "In": 65.3}}, "structure": {"cell": {"a": 9.239, "b": 14.248, "c": 5.537, "beta": 107.73}, "sites": [["Ca", "8f", 0.118, 0.1705, 0.0645], ["Ca", "8f", 0.2024, 0.4286, 0.3523], ["Ru", "4e", 0, 0.001, 0.25], ["In", "4e", 0, 0.6355, 0.25]], "relaxed_in": "r²SCAN", "starting_structure": "a calculated one from the Alexandria database"}, "ground_state": {"method": "r²SCAN", "program": "our DFT code", "energy_above_hull_meV_per_atom": 78, "magnetic_order": "none"}, "run_times": {"this_property": ["Our DFT code, r²SCAN single point with Bader charges (12 atoms, 288 k-points): 21 s on 16 vCPUs (AMD EPYC)."]}}